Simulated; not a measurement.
{"formula": "Li2CuSn", "space_group": "F-43m", "property": "Mössbauer parameters", "of": {"nucleus": "119Sn"}, "method": {"name": "r²SCAN", "program": "dft", "known_error": "In our tests its isomer shifts missed 27 measured ones by 0.12 mm/s on average, and its splittings were typically a quarter off, and too large for tin(II)."}, "notes": ["The parameters are for atoms at rest. Velocities are for the γ ray of 23.87 keV.", "The isomer shift is against CaSnO₃ or SnO₂, from the density at the nucleus by a straight line that is fitted to the measured shifts of 27 sites. How well it ranks similar crystals hasn't been tested.", "The values leave out spin–orbit coupling."], "structure": {"cell": {"a": 6.257}, "sites": [["Li", "4a", 0, 0, 0], ["Li", "4c", 0.25, 0.25, 0.25], ["Cu", "4b", 0.5, 0.5, 0.5], ["Sn", "4d", 0.75, 0.75, 0.75]], "relaxed_in": "r²SCAN", "starting_structure": "a measured one from the Crystallography Open Database"}, "values": {"sites": {"Sn": {"isomer_shift_mm_per_s": 1.76, "quadrupole_splitting_mm_per_s": 0}}}, "ground_state": {"method": "r²SCAN", "program": "dft", "energy_above_hull_meV_per_atom": 0, "magnetic_order": "none"}, "notes_on_the_results": {"notes": ["By Löwdin's projections, Sn's valence shell holds 1.52 s and 3.84 p electrons. These counts move charge from anions to cations, so they compare only between sites with like neighbours, and to about 0.03 electron. In a few test crystals an s electron was worth about +3.6 mm/s of shift, and a p electron −0.4."]}, "run_times": {"this_property": ["r²SCAN single point with electric field gradients, 2 runs (4 atoms): 13 s (19×19×19 k-mesh) and 22 s (25×25×25 k-mesh) on 4 vCPUs (AMD EPYC).", "r²SCAN single point (4 atoms, 15×15×15 k-mesh): 10 s on 4 vCPUs (AMD EPYC).", "Together these used 3.0 vCPU-minutes."]}}